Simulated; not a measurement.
{"formula": "HfC", "space_group": "Fm-3m", "property": "relaxed structure and ground state", "method": {"name": "LAK", "program": "VASP 6.6.1", "in_general": "The crystal is relaxed with density functional theory in VASP, a plane-wave PAW code, using LAK, a meta-GGA functional, with spin. DFT starts from a learned potential's guess (PET-MAD or PET-OMat) where that lies near the starting structure, and from the starting structure too where the guess goes far. A few collinear magnetic orders are tried wherever a moment survives, and the relaxation keeps the starting symmetry unless such an order lowers it. All this is at 0 K, for perfectly ordered crystals, without zero-point energy, spin–orbit coupling, a Hubbard U or long-range dispersion forces. VASP gives the energies, forces and stresses, and our own optimiser moves the atoms and the cell, with the stress corrected for the finite cutoff."}, "values": {"volume_Å3_per_atom": 12.74, "density_g_per_cm3": 12.41, "formation_energy_eV_per_atom": -0.963, "band_gap_eV": 0.0, "magnetic_order": "none"}, "structure": {"cell": {"a": 4.671}, "sites": [["Hf", "4a", 0, 0, 0], ["C", "4b", 0.5, 0.5, 0.5]], "relaxed_in": "LAK", "starting_structure": "a calculated one from the Materials Project", "before_relaxation": {"space_group": "Fm-3m", "cell": {"a": 4.634}, "sites": [["Hf", "4a", 0, 0, 0], ["C", "4b", 0.5, 0.5, 0.5]]}}, "notes_on_the_results": {"notes": ["Relaxed HfC: space group Fm-3m, 2 atoms in the primitive cell, 12.74 Å³ per atom, 12.41 g/cm³", "Neighbours: Hf has 6 C at 2.34 Å and 12 Hf at 3.30 Å [HfC₆ octahedron]. C has 6 Hf at 2.34 Å.", "Formation energy: −0.963 eV per atom, from hcp Hf (space group P6_3/mmc) and graphite (space group P6_3/mmc).", "Magnetism: no moments. No lower state came from starting with parallel spins.", "Band gap (LAK): none, so it is a metal. Its electrons could fill whole bands, but these overlap the next by at least 1.48 eV. The density of states at the Fermi level, averaged over about 0.1 eV, is 0.11 per eV per atom."]}, "run_times": {"this_calculation": ["VASP, LAK single point, 3 runs (2 atoms, light settings): from 19 s (12×12×12 k-mesh) to 3.5 min (12×12×12 k-mesh, spin-polarised) on 4 vCPUs (AMD EPYC), summing to 5.1 min.", "The learned potential PET-OMat, finite-difference Hessian to precondition DFT's relaxation, 2 runs (2 atoms): 8 to 9 s each on 4 vCPUs (AMD EPYC).", "VASP, LAK relaxation, 2 runs (2 atoms): 34 s (12×12×12 k-mesh, 2 steps) and 89 s (16×16×16 k-mesh, 3 steps) on 4 vCPUs (AMD EPYC).", "VASP, LAK single point with band energies (2 atoms, 12×12×12 k-mesh, bands at 145 k-points): 42 s on 4 vCPUs (AMD EPYC).", "Together these used 33 vCPU-minutes."]}}